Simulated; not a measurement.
{"formula": "Cs2InBi2", "space_group": "C2/m", "property": "orbital make-up of the electronic states", "method": {"name": "r²SCAN+rVV10, with Löwdin's projections of the states", "program": "our DFT code", "known_error": "In our tests on 61 crystals, our DFT code and VASP agreed within 0.05 eV on a centre and 1 point on a share nine times in ten, but another choice of orbitals often changes a share by 10 to 60% of itself, and typically moves a centre by 0.1 eV, or by 0.3 for an early metal's d and 0.7 for a metal's p."}, "notes": ["Our DFT code projects the states on free atoms' orbitals, made orthogonal by Löwdin's method, and our own script averages over energy, so counts and shares are approximate.", "A shell's centre is the mean energy of the middle 80% of its filled states, over all its element's atoms, and its marks are the means around their 10% and 90% points. Its count includes its share of the bonds, so a formally empty shell has one too.", "Energies are from the Fermi level, and states are counted down to −17 eV. A shell may have gaps between its marks, so its centre is a mean and needn't be a level. Weight in a distant band can pull a mark far out, and the centre too.", "Densities of states are of both spins, and are converged to about 5%, except beside narrow peaks and in dips. Those at the Fermi level are averaged over about 0.1 eV, so beside a steep edge they take in its tail.", "The empty d shell of Cs isn't projected on, though those of Ca, Sr and Ba are. So the other atoms' figures take in part of that weight, and can read up to about a fifth higher than they would beside one of those three.", "The rest of the states lies in shells that aren't named, such as most elements' outer s, or in no orbital, as between the atoms. Most metals' empty p shells aren't projected on, so their neighbours' counts and shares take in part of that weight.", "These states are calculated without spin–orbit coupling, which would split Bi 6p, Cs 5p and In 5p."], "values": {"filled_shells": {"Cs 5p": {"electrons_per_atom": 5.9, "centre_eV": -9.8, "lower_mark_eV": -10.3, "upper_mark_eV": -9.5}, "In 5s": {"electrons_per_atom": 1.3, "centre_eV": -5.41, "lower_mark_eV": -8.6, "upper_mark_eV": -4.1}, "In 5p": {"electrons_per_atom": 1.9, "centre_eV": null, "lower_mark_eV": null, "upper_mark_eV": -1.2}, "Bi 6s": {"electrons_per_atom": 1.7, "centre_eV": -10.65, "lower_mark_eV": -11.6, "upper_mark_eV": -8.0}, "Bi 6p": {"electrons_per_atom": 3.8, "centre_eV": -1.85, "lower_mark_eV": -4.9, "upper_mark_eV": -0.5}}, "states_at_the_fermi_level_per_eV_per_atom": 0.3, "mean_states_per_eV_per_atom_in_ranges_from_the_fermi_level": {"−1.5 to 0 eV": 0.51, "−0.3 to 0 eV": 0.32, "0 to 0.3 eV": 0.25, "0 to 1.5 eV": 0.41}, "shares_at_the_fermi_level_percent": {"Bi 6p": 71, "In 5p": 11, "In 5s": 6, "Bi 6s": 2, "the rest": 10}, "states_at_the_fermi_level_per_eV_per_atom_of_its_element": {"In 5s": 0.085, "In 5p": 0.17, "Bi 6s": 0.015, "Bi 6p": 0.54}}, "structure": {"cell": {"a": 14.656, "b": 5.268, "c": 12.678, "beta": 119.81}, "sites": [["Cs", "4i", 0.0095, 0, 0.1637], ["Cs", "4i", 0.1864, 0, 0.5955], ["In", "4i", 0.2995, 0, 0.146], ["Bi", "4i", 0.3288, 0, 0.9279], ["Bi", "4i", 0.4938, 0, 0.6181]], "relaxed_in": "r²SCAN+rVV10", "starting_structure": "a calculated one from the Alexandria database"}, "ground_state": {"method": "r²SCAN+rVV10", "program": "our DFT code", "energy_above_hull_meV_per_atom": 53, "magnetic_order": "none"}, "notes_on_the_results": {"notes": ["Part of In 5p lies far down, among the s bands, which pull its lower mark down to −10.9 eV, and can pull its centre too, which comes out at −3.38 eV, so neither is given as a value.", "Within 1.5 eV of the Fermi level the density of states, per eV and atom and averaged over about 0.1 eV, is highest (0.95) at the lower end of that range. Within 1.5 eV of the Fermi level it is lowest (0.25) at +0.20 eV.", "The remaining notes are on the crystal's structure and ground state.", "Spin–orbit coupling takes the ground state's density of states at the Fermi level from 0.30 to 0.16 per eV per atom."]}, "run_times": {"this_property": ["Our DFT code, r²SCAN+rVV10 single point with density of states (10 atoms, 8×8×8 k-mesh, 14×14×14 k-mesh for the density of states): 3.9 min on 16 vCPUs (Intel Xeon)."]}}